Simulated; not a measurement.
{"formula": "CuAlOTe", "space_group": "P4/nmm", "property": "surface energy and work function", "of": {"face": "(2 1 1)", "termination": "Te, with CuO at 0.31 Å beneath it as cut"}, "method": {"name": "r²SCAN on a slab", "program": "dft"}, "notes": ["The cut parts a slightly buckled plane of atoms, and a face that ends in the whole plane can have very different values.", "The cut breaks 7.5 Al–O (1.95 Å), 7.5 Cu–Te (2.62 Å) and 5.0 Cu–Cu (2.54 Å) bonds per nm², besides 10.0 Al–Te (3.39 Å) contacts, for the two new faces together.", "The slab is bare and stoichiometric. A learned potential (PET-OMat) chose its cut and starting positions, from which r²SCAN relaxed it, with its middle held.", "The values leave out spin–orbit coupling.", "The remaining notes are on the crystal's structure and ground state.", "r²SCAN can give a metal moments that are too large, or that the real one lacks, and can choose the wrong order."], "caution": "The crystal's structure or ground state is in some doubt; see the notes after the results.", "structure": {"origin_choice": 2, "cell": {"a": 3.589, "c": 9.829}, "sites": [["Cu", "2a", 0.75, 0.25, 0], ["Al", "2c", 0.25, 0.25, 0.4222], ["O", "2b", 0.75, 0.25, 0.5], ["Te", "2c", 0.25, 0.25, 0.8064]], "relaxed_in": "r²SCAN", "starting_structure": "a calculated one from the Open Quantum Materials Database", "slab": {"atoms": 56, "thickness_A": 11.1, "surface_cell": {"a": 8.03, "b": 10.46, "gamma": 107.9}}}, "values": {"surface_energy_J_per_m2": null, "work_function_eV": null}, "ground_state": {"method": "r²SCAN", "program": "dft", "energy_above_hull_meV_per_atom": 462, "magnetic_order": "ferromagnetic"}, "notes_on_the_results": {"notes": ["The slab, or the cell that it's set against, may not have kept the crystal's state of spins and orbitals. The relaxed slab lies lower in energy than the crystal. So its figures are unreliable, and none is given as a value.", "The remaining notes are on the crystal's structure and ground state.", "The moments vanish in a run with spin–orbit coupling, so the magnetic order that is given may exist only without it."], "on_the_method": {"known_error": "None applies, since it gives no value."}}, "run_times": {"this_property": ["The learned potential PET-OMat, first guess at the structure, which DFT may not use (8 atoms): 10 s on 4 vCPUs (AMD EPYC).", "The learned potential PET-OMat, screening and relaxations of candidate slabs, 4 runs (at most 96 atoms): from 76 s (1 face) to 12 min (12 faces) on 16 vCPUs (AMD EPYC), summing to 17 min.", "r²SCAN relaxation in a fixed cell, 2 runs (56 atoms, 20 k-points, spin-polarised, cell with vacuum, 9 steps): 11 to 12 s each on one H100 GPU.", "r²SCAN relaxation in a fixed cell, 2 runs (56 atoms, 20 k-points, spin-polarised, cell with vacuum, 9 steps): 4.0 min each on 16 vCPUs (AMD EPYC).", "r²SCAN single point, 2 runs: 5 s (56 atoms, 42 k-points, cell with vacuum) and 7 s (8 atoms, 1,722 k-points, spin-polarised) on one H100 GPU.", "r²SCAN single point, 3 runs: from 47 s (8 atoms, 1,722 k-points) to 2.4 min (8 atoms, 1,722 k-points, spin-polarised) on 16 vCPUs, summing to 5.4 min.", "r²SCAN single point (8 atoms, 1,722 k-points): 2.7 min on 4 vCPUs (Intel Xeon 6975P-C).", "r²SCAN relaxation in a fixed cell (32 atoms, 33 k-points, spin-polarised, cell with vacuum, 12 steps): 1.8 min on 16 vCPUs (AMD EPYC).", "r²SCAN single point, 2 runs (spin-polarised): 49 s (8 atoms, 1,840 k-points) and 2.0 min (32 atoms, 80 k-points, cell with vacuum) on 16 vCPUs.", "Together these used 9.4 vCPU-hours and 35 s of an H100.", "These runs were for 3 cuts of its faces together."]}}